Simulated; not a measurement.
{"material": "amorphous Zn₃₁Sn₂₈In₂₄Si₁₇ oxide", "family": "amorphous oxide semiconductors", "design": {"base": "In", "second": "Sn", "second_percent": 28, "third": "Zn", "third_percent": 31, "fourth": "Si", "fourth_percent": 17}, "nominal_atomic_percent": {"In": 9.34, "O": 61.09, "Si": 6.61, "Sn": 10.89, "Zn": 12.06}, "method": "One cell of this glass, which learned potentials quenched from the melt and DFT then relaxed. One cell's values scatter about the glass's. Springs kept the hot anions from pairing. So fast a quench leaves more disorder than a real glass has, and the composition may really crystallise or unmix. VASP then calculated the cells in r²SCAN+rVV10 at one k-point, without spin. A cell counts as relaxed if no force is over 0.15 eV/Å. A learned potential proposes how the ions follow a strain or a field, and directions in which it slides are pinned. That can leave one cell's modulus a fifth too high. The moduli are Voigt's averages, an upper bound. Neighbours are counted within 1.32 times the cation's usual distance to its three nearest anions, and their means are over the cations. The mean bond length averages each kind of bond's median. The formation energy is from the elements' crystals and molecules, whose runs had their own cutoff and k-meshes, with no correction. The electrons' responses are plain r²SCAN's. ε∞ is from our DFT code, by perturbation theory on a 3×3×3 mesh, with the cells as VASP had relaxed them. The ions' part of κ is VASP's, with Born charges from a finite field at one k-point. The spectrum is VASP's, of independent electrons on a 3×3×3 mesh, with the empty bands raised by HSE06's shift. Tauc's line is fitted where α is 30,000 to 200,000 per cm, and no gap is given where it ends well below the cells' lowest transitions. The index is at 633 nm, from our DFT code's ε∞, with that spectrum's dispersion.", "check_against_measurements": {"summary": "Against measurements on dense films and bulk glasses of oxides and oxynitrides, this method's mean error, and its root-mean-square error in a change, were: density 1% low and 5% (45 cases); Young's modulus 18% low and 21% (29 cases); index 1% high and 3% (34 cases); dielectric constant κ 3% low and 37% (76 cases); Tauc gap 13% low and 23% (31 cases, and 1 with no value). Over amorphous materials of all sorts, they were 1% high and 2% for 50 bond lengths, and 1% high and 13% for 53 coordination numbers. No formation energy or thermal conductivity was compared. Those cases had ε∞ from VASP's finite field at one k-point, so the index and κ with our DFT code's ε∞ haven't been compared with measurements.", "properties": {"density": {"bar": "met", "least_change_taken_as_resolved": "12%"}, "Young's modulus": {"bar": "missed, with an error in a change of 21% (23% among films), against a bar of 11% and 64% for predicting no change", "least_change_taken_as_resolved": "26%"}, "refractive index": {"bar": "missed, with an error in a change of 4.1% among films, against a bar of 3.5% and 19% for predicting no change", "least_change_taken_as_resolved": "7%"}, "dielectric constant κ": {"bar": "missed, with an error in a change of 37% (45% among films), against a bar of 15% and 90% for predicting no change", "least_change_taken_as_resolved": "57%"}, "mean bond length": {"bar": "missed, with an error in a change of 2.7% among films, against a bar of 2% and 22% for predicting no change", "least_change_taken_as_resolved": "4%"}, "mean coordination number": {"bar": "missed, with an error in a change of 13% (15% among films), against a bar of 10% and 69% for predicting no change", "least_change_taken_as_resolved": "17%"}}}, "atoms_in_the_cell": {"In": 10, "O": 61, "Si": 6, "Sn": 11, "Zn": 12}, "density_g_per_cm3": 5.762, "youngs_modulus_gpa": 113.897, "mean_coordination": 5.0, "mean_bond_length_angstrom": 2.022, "formation_energy_ev_per_atom": -1.939, "static_dielectric_constant": 11.724, "refractive_index": 2.008, "bulk_modulus_gpa": 111.251, "shear_modulus_gpa": 42.839, "electronic_dielectric_constant": 3.872, "hse06_gap_between_levels_at_gamma_ev": 2.715, "failures": [], "structure_from_the_learned_potential": {"cubic_cell_side_angstrom": 10.832, "positions_angstrom": {"In": [[4.901, 3.618, 5.943], [1.374, 9.264, 9.785], [5.544, 1.083, 3.332], [6.667, 7.838, 8.021], [8.367, 1.738, 0.755], [10.297, 0.202, 6.727], [6.995, 3.637, 8.668], [4.022, 9.274, 6.509], [8.324, 9.519, 1.38], [2.863, 3.302, 2.172]], "O": [[2.44, 9.844, 5.197], [3.242, 4.467, 0.464], [9.714, 0.314, 1.826], [4.729, 7.266, 7.435], [4.138, 6.78, 10.064], [5.547, 1.829, 5.254], [1.523, 1.831, 2.417], [1.049, 9.58, 2.925], [2.625, 1.844, 4.955], [0.183, 10.691, 8.792], [8.665, 7.373, 1.406], [8.408, 1.43, 5.514], [2.693, 5.764, 8.165], [3.467, 0.485, 7.249], [1.018, 1.718, 7.005], [7.941, 10.781, 10.502], [2.731, 4.809, 3.541], [8.658, 2.528, 2.85], [8.644, 4.936, 2.092], [4.996, 4.023, 9.435], [7.465, 7.558, 5.947], [4.72, 0.409, 10.692], [6.76, 4.14, 6.641], [3.76, 0.287, 2.42], [4.847, 8.134, 4.691], [6.438, 5.916, 0.973], [10.222, 9.003, 0.079], [4.946, 2.978, 2.139], [6.227, 10.349, 4.87], [6.359, 8.519, 10.038], [1.395, 7.253, 10.377], [5.801, 9.825, 7.595], [2.198, 7.02, 4.758], [3.667, 8.982, 0.748], [8.429, 10.603, 7.523], [6.392, 8.755, 2.081], [8.776, 8.019, 8.641], [0.002, 0.867, 4.599], [6.134, 1.637, 8.189], [0.848, 4.464, 5.673], [2.736, 2.095, 9.638], [10.785, 3.898, 3.285], [7.155, 6.621, 3.49], [10.655, 9.049, 6.201], [3.295, 3.126, 7.145], [10.402, 7.031, 4.43], [5.21, 5.216, 4.763], [0.96, 3.936, 8.921], [0.883, 6.269, 1.988], [10.296, 2.213, 10.695], [8.621, 9.437, 3.691], [2.03, 10.798, 0.3], [7.467, 5.843, 8.664], [9.922, 6.078, 7.436], [9.707, 5.789, 10.092], [8.981, 3.185, 8.155], [2.781, 8.543, 8.324], [4.126, 6.681, 2.008], [7.225, 0.593, 2.335], [8.648, 4.467, 4.734], [7.171, 3.262, 10.808]], "Si": [[2.611, 1.695, 6.612], [7.692, 6.23, 2.026], [8.989, 6.407, 8.734], [3.58, 10.574, 0.818], [9.165, 3.976, 3.29], [3.561, 7.105, 8.573]], "Sn": [[3.973, 6.487, 3.965], [5.454, 4.134, 0.57], [0.877, 5.563, 3.977], [2.003, 0.331, 3.676], [6.79, 0.548, 6.575], [0.893, 8.576, 4.612], [6.799, 8.56, 4.164], [10.534, 7.104, 0.611], [8.93, 0.644, 3.674], [5.258, 7.789, 0.681], [2.948, 4.017, 9.213]], "Zn": [[0.488, 0.964, 1.0], [0.61, 2.72, 4.985], [9.422, 7.525, 6.14], [8.611, 3.323, 6.291], [2.596, 6.409, 0.825], [0.804, 5.166, 7.421], [9.195, 9.885, 9.252], [10.012, 3.83, 9.676], [0.849, 1.738, 9.137], [6.229, 10.439, 9.659], [4.317, 1.264, 8.899], [7.091, 5.654, 5.338]]}}, "structure_relaxed_by_dft": {"cubic_cell_side_angstrom": 10.809, "positions_angstrom": {"In": [[4.89, 3.617, 5.931], [1.376, 9.252, 9.767], [5.534, 1.089, 3.334], [6.657, 7.833, 8.007], [8.349, 1.738, 0.764], [10.286, 0.199, 6.714], [6.979, 3.627, 8.655], [4.007, 9.254, 6.497], [8.294, 9.501, 1.367], [2.852, 3.288, 2.178]], "O": [[2.431, 9.819, 5.183], [3.233, 4.452, 0.471], [9.693, 0.301, 1.832], [4.723, 7.253, 7.412], [4.138, 6.757, 10.038], [5.526, 1.823, 5.259], [1.513, 1.819, 2.418], [1.067, 9.536, 2.894], [2.631, 1.839, 4.93], [0.187, 10.678, 8.768], [8.645, 7.36, 1.396], [8.394, 1.436, 5.505], [2.682, 5.752, 8.134], [3.46, 0.484, 7.227], [1.013, 1.72, 6.976], [7.931, 10.772, 10.475], [2.726, 4.803, 3.533], [8.621, 2.517, 2.863], [8.624, 4.917, 2.078], [4.985, 4.019, 9.408], [7.442, 7.542, 5.941], [4.726, 0.435, 10.673], [6.756, 4.12, 6.625], [3.756, 0.28, 2.416], [4.826, 8.131, 4.675], [6.419, 5.895, 0.966], [10.215, 9.001, 0.086], [4.94, 2.975, 2.152], [6.23, 10.334, 4.858], [6.365, 8.505, 10.025], [1.39, 7.233, 10.347], [5.783, 9.811, 7.583], [2.186, 7.006, 4.761], [3.671, 8.974, 0.718], [8.412, 10.561, 7.489], [6.378, 8.732, 2.08], [8.767, 8.007, 8.632], [0.005, 0.84, 4.583], [6.125, 1.631, 8.19], [0.842, 4.44, 5.658], [2.723, 2.094, 9.626], [10.769, 3.879, 3.256], [7.137, 6.601, 3.479], [10.638, 9.023, 6.193], [3.285, 3.125, 7.133], [10.363, 7.014, 4.406], [5.198, 5.216, 4.759], [0.953, 3.931, 8.912], [0.873, 6.26, 1.991], [10.269, 2.209, 10.688], [8.61, 9.402, 3.695], [2.031, 10.785, 0.295], [7.446, 5.828, 8.655], [9.902, 6.06, 7.422], [9.684, 5.778, 10.082], [8.968, 3.163, 8.152], [2.775, 8.531, 8.306], [4.117, 6.676, 2.001], [7.202, 0.581, 2.323], [8.656, 4.471, 4.729], [7.149, 3.252, 10.796]], "Si": [[2.607, 1.698, 6.589], [7.673, 6.213, 2.014], [8.97, 6.393, 8.72], [3.582, 10.568, 0.81], [9.146, 3.964, 3.279], [3.554, 7.088, 8.549]], "Sn": [[3.958, 6.479, 3.955], [5.431, 4.117, 0.569], [0.868, 5.546, 3.974], [2.004, 0.317, 3.662], [6.776, 0.553, 6.564], [0.88, 8.555, 4.593], [6.784, 8.539, 4.156], [10.512, 7.098, 0.612], [8.903, 0.628, 3.675], [5.251, 7.773, 0.674], [2.939, 4.014, 9.197]], "Zn": [[0.482, 0.947, 0.998], [0.604, 2.702, 4.945], [9.395, 7.508, 6.125], [8.618, 3.326, 6.284], [2.581, 6.398, 0.83], [0.804, 5.152, 7.403], [9.181, 9.878, 9.235], [9.986, 3.833, 9.681], [0.831, 1.752, 9.11], [6.226, 10.437, 9.621], [4.3, 1.271, 8.88], [7.083, 5.639, 5.331]]}}, "run_times": ["r²SCAN response to a field in our DFT code, 4 runs (98 to 103 atoms): 28 to 36 s each on one H100."]}